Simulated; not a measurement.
{"formula": "ZrCrB4", "space_group": "Pbam", "property": "Bader charges", "method": {"name": "r²SCAN, with Bader's analysis of the density", "program": "our DFT code", "known_error": "In our tests on over 100 crystals, our DFT code's and VASP's mean charges of an element differed by 0.01 e in the median, and by about 0.3 e at most, in perchlorates, where our DFT code's match a calculation with all the electrons."}, "notes": ["Sites are numbered by element in the order of the structure's list, and are given only where an element's atoms differ by 0.05 e or more.", "A Bader charge is not an oxidation state: in a salt it's usually smaller, and in an alloy it also counts how the atoms share the space.", "Our own script averages the atoms' charges, and gives any maximum of the density on a bond between two like atoms of a non-metal or metalloid to those atoms.", "Electrons between the atoms, as in an electride, count as an atom's unless the density has a maximum there.", "The remaining notes are on the crystal's structure and ground state.", "r²SCAN can give a metal moments that are too large, or that the real one lacks, and can choose the wrong order."], "structure": {"cell": {"a": 5.832, "b": 11.272, "c": 3.305}, "sites": [["Zr", "4g", 0.1259, 0.1506, 0], ["Cr", "4g", 0.1294, 0.4145, 0], ["B", "4h", 0.0254, 0.6936, 0.5], ["B", "4h", 0.1157, 0.5476, 0.5], ["B", "4h", 0.1331, 0.9677, 0.5], ["B", "4h", 0.211, 0.8132, 0.5]], "relaxed_in": "r²SCAN", "starting_structure": "a calculated one from the Open Quantum Materials Database"}, "values": {"mean_charges_e": {"Zr": 1.82, "Cr": 0.87, "B": -0.67}, "charges_of_unlike_sites_e": {"B1": -0.65, "B2": -0.74, "B3": -0.62, "B4": -0.68}, "mean_basin_volumes_Å3": {"Zr": 11.7, "Cr": 8.8, "B": 8.4}}, "ground_state": {"method": "r²SCAN", "program": "our DFT code", "energy_above_hull_meV_per_atom": 0, "magnetic_order": "antiferromagnetic"}, "run_times": {"this_property": ["Our DFT code, r²SCAN single point with Bader charges (48 atoms, 240 k-points, spin-polarised): 2.0 min on 16 vCPUs (AMD EPYC)."]}}